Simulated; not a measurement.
{"formula": "BP", "space_group": "F-43m", "property": "a dopant's or impurity's charge states, levels and formation energy", "of": {"defect": "interstitial Ta"}, "series": ["Guests between the atoms in BP (F-43m)", "Ta between the atoms in different crystals"], "results": {"r²SCAN": {"method": {"name": "r²SCAN supercell at one k-point, searched from several starting structures in PBEsol, corrected for its size, and set against HSE06's band edges, with the energies of the states that are stable or nearly so from a larger supercell of 128 atoms at four k-points", "program": "VASP 6.6.1 for the supercells and the alignment of the band edges, and our DFT code for the host's permittivities, gap in HSE06 and competing phases, with our own scripts for the search, the relaxations and the size correction", "known_error": "As it's run here, against 10 measured levels of interstitials (all in Si or Ge), this method was 0.08 eV off on average, or 7% of the gap (18% at worst), where guessing mid-gap is 27% off. Any that it didn't find in the gap (2) count as at its edge. That passed our mark. As it's run here, against 33 measured levels of 4d and 5d metals on a site (21 in Si or Ge), this method was 0.18 eV off on average, or 14% of the gap (35% at worst), and mostly too high, where guessing mid-gap is 26% off. Any that it didn't find in the gap (5) count as at its edge. That passed our mark. The tests of the method as it's run here weren't blind: the calculation, and our rules for which values count, were refined after results on those cases had been seen, though nothing was fitted to them. Formation energies were checked only for 8 interstitial 3d metals in Si, and were 0.43 eV (16%) from measured ones on average, and mostly too low.", "formation_energies": "They are VASP's, all lowered by 0.11 eV, which is our DFT code's difference from it on single points at a charge of +1, each with its own elements. That is because VASP's PAW files here are lighter."}, "values": {"host_band_gap_in_HSE06_eV": 1.96, "stable_charges": [2, 1, 0, -1], "transition_levels": [{"charges": "+2/+1", "above_valence_band_eV": 0.19, "below_conduction_band_eV": 1.77}, {"charges": "+1/0", "above_valence_band_eV": 1.22, "below_conduction_band_eV": 0.74}, {"charges": "0/-1", "above_valence_band_eV": 1.58, "below_conduction_band_eV": 0.38}], "formation_energy_with_fermi_level_at_valence_band_top_eV": {"+3": 7.63, "+2": 7.22, "+1": 7.41, "0": 8.63, "-1": 10.21}, "formation_energy_with_fermi_level_in_mid_gap_eV": 8.39, "growth_for_these_energies": {"favours_the_defect": "most", "chemical_potentials_from_elements_at_0_K_eV": {"Ta": -1.48}, "in_equilibrium_with": ["solid Ta₅B₁₂ from our own calculations", "solid TaP from the Materials Project"]}, "unpaired_electrons": {"+2": 1, "+1": 0, "0": 1, "-1": 0}, "capture_of_a_carrier": {"check_of_the_relaxation_energy": {"method": "r²SCAN in VASP, on its own structures, corrected for each cell's size", "in_the_first_supercell_at_one_k_point_eV": 0.08, "in_128_atoms_with_four_k_points_eV": 0.08}, "charge_before": 0, "captures": "hole", "zero_phonon_line_eV": 1.22, "relaxation_energy_eV": 0.08, "mean_phonon_energy_meV": null, "huang_rhys_factor": null, "classical_barrier_to_nonradiative_capture_eV": null, "emission_peak_if_radiative_eV": 1.14, "emission_width_at_300_K_eV": 0.15}}, "bader_charges": {"method": "Bader's partition of r²SCAN's density in our DFT code, on VASP's structures and spins, in units of e. They are usually much smaller than formal charges.", "by_the_cell's_charge": {"+2": {"guest": 1.31, "nearest_neighbours": [{"element": "B", "count": 4, "mean_charge": 0.16, "in_the_perfect_crystal": 0.68}, {"element": "P", "count": 6, "mean_charge": -0.75, "in_the_perfect_crystal": -0.68}]}, "+1": {"guest": 1.22, "nearest_neighbours": [{"element": "B", "count": 4, "mean_charge": 0.22, "in_the_perfect_crystal": 0.68}, {"element": "P", "count": 6, "mean_charge": -0.79, "in_the_perfect_crystal": -0.68}]}, "0": {"guest": 1.12, "nearest_neighbours": [{"element": "B", "count": 4, "mean_charge": 0.27, "in_the_perfect_crystal": 0.68}, {"element": "P", "count": 6, "mean_charge": -0.8, "in_the_perfect_crystal": -0.68}]}, "−1": {"guest": 1.09, "nearest_neighbours": [{"element": "B", "count": 4, "mean_charge": 0.39, "in_the_perfect_crystal": 0.68}, {"element": "P", "count": 6, "mean_charge": -0.83, "in_the_perfect_crystal": -0.68}]}}}, "second_code": {"method": "Our DFT code repeated the stable states in r²SCAN as single points on VASP's structures and spins, with its own PAW files and its own energies of the elements. It then searched each for a lower electronic state, with the spin free and the atoms held. The structures, the band edges, any change in a larger supercell and any hydrogen-like estimate are taken from the first calculation, so those aren't checked.", "levels_above_valence_band": {"(+2/+1)": {"VASP_eV": 0.19, "dft_eV": 0.19, "difference_as_percent_of_the_gap": 0.1}, "(+1/0)": {"VASP_eV": 1.22, "dft_eV": 1.2, "difference_as_percent_of_the_gap": -1.2}, "(0/−1)": {"VASP_eV": 1.58, "dft_eV": 1.56, "difference_as_percent_of_the_gap": -0.9}}, "formation_energy_from_the_elements_in_mid_gap": {"VASP_eV": 7.02, "dft_eV": 6.91, "difference_as_percent": -1.5}, "search_by_charge": {"+2": "It found no state more than 0.05 eV lower.", "+1": "It found no state more than 0.05 eV lower.", "0": "It found no state more than 0.05 eV lower.", "−1": "It found no state more than 0.05 eV lower."}}, "g0w0": {"method": "Our DFT code ran G₀W₀ from r²SCAN, without spin–orbit coupling, on the host's own cell, with a k-mesh of 5×5×5, and on the defect's closed shells, with the supercell's 54 sites and one k-point. A closed shell's quasiparticle gives the level with the atoms held, and our own code corrects that for the cell's size, taking its charge as a point. VASP's energy of the relaxation that follows is added where an electron leaves, and subtracted where one arrives. A level that takes several electrons at once is the mean of its steps. These levels weren't converged in the cell's size or checked against measurements, and a d or f level can depend strongly on the functional from which G₀W₀ starts.", "host's_gap_eV": 2.15, "levels": {"(+2/+1)": {"r²SCAN's_level_as_percent_of_HSE06's_gap": 10, "G₀W₀'s_level_above_its_valence_band_eV": 0.3, "as_percent_of_its_gap": 14, "steps": [{"from_charge": 1, "to_charge": 2, "G₀W₀'s_level_with_the_atoms_held_eV": 0.12, "r²SCAN's_relaxation_energy_eV": 0.16, "change_in_a_larger_supercell_eV": 0.03}]}, "(+1/0)": {"r²SCAN's_level_as_percent_of_HSE06's_gap": 62, "G₀W₀'s_level_above_its_valence_band_eV": 1.2, "as_percent_of_its_gap": 56, "steps": [{"from_charge": 1, "to_charge": 0, "G₀W₀'s_level_with_the_atoms_held_eV": 1.37, "r²SCAN's_relaxation_energy_eV": 0.06, "change_in_a_larger_supercell_eV": -0.11}]}, "(0/−1)": {"r²SCAN's_level_as_percent_of_HSE06's_gap": 80, "G₀W₀'s_level_above_its_valence_band_eV": 1.73, "as_percent_of_its_gap": 80, "steps": [{"from_charge": -1, "to_charge": 0, "G₀W₀'s_level_with_the_atoms_held_eV": 1.61, "r²SCAN's_relaxation_energy_eV": 0.15, "change_in_a_larger_supercell_eV": -0.03}]}}}}, "HSE06": {"method": {"name": "HSE06 supercell at one k-point, with the atoms relaxed from where r²SCAN left them after a search in PBEsol, and corrected for its size, with r²SCAN's changes of energy in a larger supercell of 128 atoms at four k-points", "program": "Our DFT code, after the semilocal runs in VASP 6.6.1, with our own scripts for the search, the relaxations and the size correction", "known_error": "As it's run here, against 9 measured levels of interstitials (all in Si or Ge), this method was 0.13 eV off on average, or 12% of the gap (28% at worst), where guessing mid-gap is 26% off. Any that it didn't find in the gap (2) count as at its edge. That missed our pass mark, since it lacked over a fifth of the levels. It gave no value for 1 more. As it's run here, against 33 measured levels of 4d and 5d metals on a site (21 in Si or Ge), this method was 0.12 eV off on average, or 10% of the gap (32% at worst), and mostly too high, where guessing mid-gap is 26% off. Any that it didn't find in the gap (6) count as at its edge. That passed our mark. The tests of the method as it's run here weren't blind: the calculation, and our rules for which values count, were refined after results on those cases had been seen, though nothing was fitted to them."}, "values": {"host_band_gap_eV": 1.96, "stable_charges": [2, 1, 0, -1], "transition_levels": [{"charges": "+2/+1", "above_valence_band_eV": 0.13, "below_conduction_band_eV": 1.83}, {"charges": "+1/0", "above_valence_band_eV": 1.17, "below_conduction_band_eV": 0.8}, {"charges": "0/-1", "above_valence_band_eV": 1.55, "below_conduction_band_eV": 0.41}], "capture_of_a_carrier": {"check_of_the_relaxation_energy": {"method": "r²SCAN in VASP, on its own structures, corrected for each cell's size", "in_the_first_supercell_at_one_k_point_eV": 0.08, "in_128_atoms_with_four_k_points_eV": 0.08}, "charge_before": 0, "captures": "hole", "zero_phonon_line_eV": 1.17, "relaxation_energy_eV": 0.08, "mean_phonon_energy_meV": null, "huang_rhys_factor": null, "classical_barrier_to_nonradiative_capture_eV": null, "emission_peak_if_radiative_eV": 1.08, "emission_width_at_300_K_eV": 0.16}}}, "DD-RSH-CAM": {"method": {"name": "DD-RSH-CAM supercell at one k-point, with the atoms relaxed from where r²SCAN left them after a search in PBEsol, and corrected for its size, with r²SCAN's changes of energy in a larger supercell of 128 atoms at four k-points", "program": "Our DFT code, after the semilocal runs in VASP 6.6.1, with our own scripts for the search, the relaxations and the size correction", "known_error": "As it's run here, against 9 measured levels of interstitials (all in Si or Ge), this method was 0.23 eV off on average, or 20% of the gap (54% at worst), and mostly too high, where guessing mid-gap is 26% off. Any that it didn't find in the gap (2) count as at its edge. That missed our pass mark, since it lacked over a fifth of the levels. It gave no value for 1 more. As it's run here, against 31 measured levels of 4d and 5d metals on a site (21 in Si or Ge), this method was 0.17 eV off on average, or 13% of the gap (32% at worst), and mostly too high, where guessing mid-gap is 25% off. Any that it didn't find in the gap (6) count as at its edge. That passed our mark. It gave no value for 2 more. The tests of the method as it's run here weren't blind: the calculation, and our rules for which values count, were refined after results on those cases had been seen, though nothing was fitted to them."}, "values": {"host_band_gap_eV": 1.95, "stable_charges": [2, 1, 0, -1], "transition_levels": [{"charges": "+2/+1", "above_valence_band_eV": 0.15, "below_conduction_band_eV": 1.81}, {"charges": "+1/0", "above_valence_band_eV": 1.14, "below_conduction_band_eV": 0.81}, {"charges": "0/-1", "above_valence_band_eV": 1.54, "below_conduction_band_eV": 0.41}], "capture_of_a_carrier": {"check_of_the_relaxation_energy": {"method": "r²SCAN in VASP, on its own structures, corrected for each cell's size", "in_the_first_supercell_at_one_k_point_eV": 0.08, "in_128_atoms_with_four_k_points_eV": 0.08}, "charge_before": 0, "captures": "hole", "zero_phonon_line_eV": 1.14, "relaxation_energy_eV": 0.08, "mean_phonon_energy_meV": null, "huang_rhys_factor": null, "classical_barrier_to_nonradiative_capture_eV": null, "emission_peak_if_radiative_eV": 1.06, "emission_width_at_300_K_eV": 0.15}}}}, "agreement": "The functionals r²SCAN, HSE06 and DD-RSH-CAM agree that this defect can turn positive (a donor level) or negative (an acceptor level), and that it is stable at a charge of +2, +1, 0 and −1. A level counts here however deep it is, and needn't dope the crystal. Of the levels that can be compared, (+1/0) differs most: r²SCAN, HSE06 and DD-RSH-CAM put it 62%, 60% and 58% of the way up their gaps, and differ by 4% of the gap. These results aren't independent: the hybrids start from r²SCAN's structures and spins, or from each other's, and try no other charge, and r²SCAN takes HSE06's band edges.", "formation_energy_from_the_elements_in_mid_gap": {"about": "The guest comes from its element at 0 K, and any atom that it replaces returns to its own, so no compound limits their chemical potentials. The Fermi level is in the middle of HSE06's gap, and each method has its own lowest charge there. The elements have r²SCAN's structures and magnetic orders in each method, but for weak moments and moves worth under 0.05 eV, and any change that r²SCAN found in a larger supercell is added in each. Unless it's noted otherwise, the r²SCAN and rev-vdW-DF2 values are VASP's, shifted by our DFT code's difference from it on single points in r²SCAN. The HSE06 value comes from the same code and supercells as its levels, with no dispersion forces. The rev-vdW-DF2 value comes from single points in VASP on r²SCAN's structures and spins, at each charge within 0.5 eV of the lowest in r²SCAN. HSE06's and rev-vdW-DF2's formation energies haven't been checked against measurements. HSE06's value rests on elemental Ta, and a hybrid is poorly suited to a metal with partly filled d bands.", "r²SCAN": {"program": "VASP, shifted towards our DFT code", "charge": 1, "energy_eV": 6.91}, "HSE06": {"program": "our DFT code", "charge": 1, "energy_eV": 7.0, "by_charge_with_fermi_level_at_valence_band_top_eV": {"+2": 5.89, "+1": 6.02, "0": 7.18, "−1": 8.73}}, "rev-vdW-DF2": {"program": "VASP, shifted towards our DFT code", "charge": 1, "energy_eV": 6.84}, "agreement": {"on_the_sign": "they agree", "spread_eV": 0.16, "spread_as_percent_of_the_mean_size": 2}}, "explaining_quantities": {"about": "These are for the first supercell, and the charges that came out stable, except those whose energy is only an estimate. Each functional relaxes from the last one's structure, and stops once it's predicted to gain under 8 meV more (16 in r²SCAN, after its first step), so distances may be a few hundredths of an Å off its own minimum, or still the last one's. One k-point can split bonds that should be equal, by as much as 6% for a soft centre in a narrow gap, and so a splitting of that size doesn't show a real distortion. A guest's move off its site may be false too. Orbitals are Kohn–Sham ones at the supercell's one k-point, which misses the band edges, and count from that functional's own valence-band top with no correction for the cell's charge, so they aren't transition levels. The nearest atoms needn't all be bonded.", "host_band_edges_on_r²SCAN's_structure_with_the_mean_potentials_aligned": {"r²SCAN": {"valence_band_top_eV": 0.0, "conduction_band_bottom_eV": 1.44}, "HSE06": {"valence_band_top_eV": -0.38, "conduction_band_bottom_eV": 1.58}}, "host_static_permittivity_in_r²SCAN_principal_values": [8.8, 8.8, 8.8], "r²SCAN": {"moments_and_shares": "within VASP's atomic spheres", "by_charge": {"+2": {"no_atom_moved_in_this_functional": true, "nearest_atoms_Å": {"B": [2.07, 2.11, 2.13, 2.17], "P": [2.41, 2.42, 2.43, 2.48, 2.48, 2.49]}, "largest_move_of_a_host_atom_Å": 0.25, "the_cell's_moment_μB": 1, "moment_on_the_guest_μB": 0.28, "highest_filled_orbital": {"eV": 0.18, "percent_on_the_guest": 36}, "lowest_empty_orbital": {"eV": 0.64, "percent_on_the_guest": 39}}, "+1": {"no_atom_moved_in_this_functional": true, "nearest_atoms_Å": {"B": [2.09, 2.1, 2.13, 2.21], "P": [2.4, 2.4, 2.4, 2.49, 2.5, 2.5]}, "largest_move_of_a_host_atom_Å": 0.28, "the_cell's_moment_μB": 0, "highest_filled_orbital": {"eV": 0.3, "percent_on_the_guest": 34}, "lowest_empty_orbital": {"eV": 1.21, "percent_on_the_guest": 30}}, "0": {"no_atom_moved_in_this_functional": true, "nearest_atoms_Å": {"B": [2.08, 2.09, 2.11, 2.22], "P": [2.41, 2.42, 2.43, 2.46, 2.46, 2.47]}, "largest_move_of_a_host_atom_Å": 0.26, "the_cell's_moment_μB": 1, "moment_on_the_guest_μB": 0.19, "highest_filled_orbital": {"eV": 1.09, "percent_on_the_guest": 31}, "lowest_empty_orbital": {"eV": 1.45, "percent_on_the_guest": 29}}, "-1": {"nearest_atoms_Å": {"B": [2.1, 2.11, 2.15, 2.18], "P": [2.4, 2.41, 2.42, 2.45, 2.47, 2.49]}, "largest_move_of_a_host_atom_Å": 0.36, "the_cell's_moment_μB": 0, "highest_filled_orbital": {"eV": 0.86, "percent_on_the_guest": 36}, "lowest_empty_orbital": {"eV": 1.95, "percent_on_the_guest": 16}}}}, "HSE06": {"moments_and_shares": "Hirshfeld's and Voronoi's, in our DFT code", "by_charge": {"+2": {"nearest_atoms_Å": {"B": [2.06, 2.11, 2.13, 2.17], "P": [2.39, 2.41, 2.42, 2.48, 2.48, 2.5]}, "largest_move_of_a_host_atom_Å": 0.25, "the_cell's_moment_μB": 1, "moment_on_the_guest_μB": 0.3, "highest_filled_orbital": {"eV": 0.23, "percent_on_the_guest": 20}, "lowest_empty_orbital": {"eV": 1.14, "percent_on_the_guest": 20}}, "+1": {"nearest_atoms_Å": {"B": [2.08, 2.09, 2.12, 2.21], "P": [2.38, 2.38, 2.39, 2.5, 2.51, 2.51]}, "largest_move_of_a_host_atom_Å": 0.29, "the_cell's_moment_μB": 0, "highest_filled_orbital": {"eV": 0.33, "percent_on_the_guest": 18}, "lowest_empty_orbital": {"eV": 1.75, "percent_on_the_guest": 15}}, "0": {"nearest_atoms_Å": {"B": [2.07, 2.07, 2.1, 2.23], "P": [2.41, 2.41, 2.42, 2.46, 2.46, 2.47]}, "largest_move_of_a_host_atom_Å": 0.27, "the_cell's_moment_μB": 1, "moment_on_the_guest_μB": 0.22, "highest_filled_orbital": {"eV": 1.21, "percent_on_the_guest": 16}, "lowest_empty_orbital": {"eV": 1.97, "percent_on_the_guest": 14}}, "-1": {"nearest_atoms_Å": {"B": [2.1, 2.11, 2.16, 2.2], "P": [2.41, 2.41, 2.42, 2.44, 2.46, 2.48]}, "largest_move_of_a_host_atom_Å": 0.37, "the_cell's_moment_μB": 0, "highest_filled_orbital": {"eV": 0.98, "percent_on_the_guest": 19}, "lowest_empty_orbital": {"eV": 2.5, "percent_on_the_guest": 6}}}}, "DD-RSH-CAM": {"moments_and_shares": "Hirshfeld's and Voronoi's, in our DFT code", "by_charge": {"+2": {"no_atom_moved_in_this_functional": true, "nearest_atoms_Å": {"B": [2.07, 2.11, 2.13, 2.17], "P": [2.41, 2.42, 2.43, 2.48, 2.48, 2.49]}, "largest_move_of_a_host_atom_Å": 0.25, "the_cell's_moment_μB": 1, "moment_on_the_guest_μB": 0.29, "highest_filled_orbital": {"eV": 0.21, "percent_on_the_guest": 20}, "lowest_empty_orbital": {"eV": 1.2, "percent_on_the_guest": 19}}, "+1": {"nearest_atoms_Å": {"B": [2.08, 2.1, 2.12, 2.21], "P": [2.39, 2.39, 2.4, 2.49, 2.5, 2.5]}, "largest_move_of_a_host_atom_Å": 0.29, "the_cell's_moment_μB": 0, "highest_filled_orbital": {"eV": 0.3, "percent_on_the_guest": 18}, "lowest_empty_orbital": {"eV": 1.79, "percent_on_the_guest": 14}}, "0": {"nearest_atoms_Å": {"B": [2.07, 2.08, 2.1, 2.22], "P": [2.41, 2.42, 2.42, 2.46, 2.46, 2.47]}, "largest_move_of_a_host_atom_Å": 0.26, "the_cell's_moment_μB": 1, "moment_on_the_guest_μB": 0.21, "highest_filled_orbital": {"eV": 1.13, "percent_on_the_guest": 16}, "lowest_empty_orbital": {"eV": 1.99, "percent_on_the_guest": 13}}, "-1": {"nearest_atoms_Å": {"B": [2.1, 2.11, 2.16, 2.2], "P": [2.41, 2.42, 2.43, 2.44, 2.46, 2.47]}, "largest_move_of_a_host_atom_Å": 0.36, "the_cell's_moment_μB": 0, "highest_filled_orbital": {"eV": 0.91, "percent_on_the_guest": 19}, "lowest_empty_orbital": {"eV": 2.51, "percent_on_the_guest": 5}}}}}, "structure": {"host": {"relaxed_in": "r²SCAN", "relaxed_by": "our DFT code", "cell": {"a": 4.536}, "sites": [["B", "4a", 0, 0, 0], ["P", "4c", 0.25, 0.25, 0.25]], "starting_structure": "a measured one from the Crystallography Open Database"}, "defect_in_r²SCAN": {"supercell_vectors_Å": [[-6.804, 0.0, 6.804], [0.0, 6.804, 6.804], [-6.804, 6.804, 0.0]], "the_16_nearest_atoms_from_the_guest_by_charge_Å": {"+2": [["B", -1.29, 0.99, -1.29], ["B", 1.12, -1.26, -1.27], ["B", -1.26, -1.28, 1.14], ["B", 1.28, 1.22, 1.26], ["P", 0.13, 2.4, 0.12], ["P", 0.07, -0.01, 2.42], ["P", 2.43, 0.0, 0.08], ["P", -2.48, -0.1, -0.01], ["P", 0.0, -0.08, -2.48], ["P", -0.01, -2.49, 0.0], ["B", 1.17, 3.37, -1.14], ["B", -1.14, 3.37, 1.17], ["B", 3.43, 1.09, -1.13], ["B", -1.14, 1.09, 3.43], ["B", 1.16, 1.1, -3.43], ["B", -3.43, 1.1, 1.16]], "+1": [["B", 0.99, -1.31, -1.3], ["B", -1.31, 0.99, -1.31], ["B", -1.31, -1.31, 1.03], ["B", 1.27, 1.26, 1.29], ["P", 0.1, 2.4, 0.11], ["P", 2.4, 0.1, 0.11], ["P", 0.09, 0.09, 2.4], ["P", -0.06, -0.06, -2.49], ["P", -2.49, -0.07, -0.06], ["P", -0.08, -2.5, -0.06], ["B", 3.39, 1.13, -1.15], ["B", 1.13, 3.39, -1.15], ["B", -1.17, 3.39, 1.15], ["B", 3.39, -1.17, 1.15], ["B", -1.17, 1.12, 3.41], ["B", 1.12, -1.17, 3.41]], "0": [["B", -1.29, 1.02, -1.28], ["B", 1.04, -1.29, -1.27], ["B", -1.27, -1.29, 1.09], ["B", 1.28, 1.27, 1.3], ["P", 0.12, 2.41, 0.12], ["P", 2.42, 0.1, 0.1], ["P", 0.1, 0.1, 2.42], ["P", -0.04, -0.05, -2.46], ["P", -2.46, -0.05, -0.03], ["P", -0.04, -2.47, -0.04], ["B", 1.16, 3.41, -1.13], ["B", 3.42, 1.15, -1.13], ["B", 1.14, 1.13, -3.42], ["B", -1.15, 3.4, 1.17], ["B", 3.41, -1.15, 1.17], ["B", -3.43, 1.12, 1.16]], "-1": [["B", 1.04, -1.33, -1.25], ["B", -1.36, 0.96, -1.31], ["B", -1.19, -1.27, 1.26], ["B", 1.37, 1.32, 1.07], ["P", 0.16, 2.39, 0.05], ["P", -0.12, -0.15, 2.4], ["P", 2.42, 0.09, 0.02], ["P", -0.08, -0.08, -2.45], ["P", -2.47, -0.03, -0.1], ["P", -0.01, -2.49, -0.07], ["B", -1.14, 3.36, 1.12], ["B", -1.17, 1.09, 3.4], ["B", 3.39, -1.18, 1.12], ["B", 1.13, 3.39, -1.2], ["B", 1.1, 1.08, -3.44], ["B", 1.13, -1.19, 3.4]]}}}, "notes": {"on all the methods": ["Charges from +5 to −3 were calculated, in a supercell of 54 atoms whose images lie 9.6 Å apart. There, at one mean-value k-point, away from Γ, VASP relaxed 95 defect structures with PBEsol, and then, with r²SCAN, the best at each charge that the defect held. A relaxation stops, often at its first step in the second functional, once it is predicted to gain under 4 meV more in the first or 8 meV in the second (16 after its first step), and that gain is counted. One that runs out of steps may have up to 50 meV left. The size correction (after Kumagai and Oba) uses a static permittivity of 8.8. Of the structures in PBEsol, 60 began from random places, at charges of +3, +2, +1, 0 and −1. Where PBEsol left other forms near the best there, the lowest few were relaxed in r²SCAN too. That stage found no clearly lower state that is counted.", "Only its likeliest places and some random ones were calculated, so a lower one may have been missed.", "A guest that takes a host atom's site, and leaves that atom between the others, can count as this defect too, but the search often misses such forms. The values aren't compared with those of the two as separate defects, which may cost less.", "Only the nearest neighbours are listed, so longer bonds may be left out.", "Every value leaves out spin–orbit coupling, which in r²SCAN hardly changes the host's gap. It is strong in the 5d shell of Ta, so any level or spin that involves that shell is less sure.", "The host was relaxed with its symmetry kept. On a coarser k-mesh that both codes took, VASP's gap with the supercell's PAW files differs from our DFT code's in HSE06 by −0.009 eV (−0.5%), and in DD-RSH-CAM by +0.012 eV (+0.6%).", "DD-RSH-CAM's share of exact exchange comes from the electronic permittivity in r²SCAN, and wasn't made self-consistent. Fitted to the screening in the random-phase approximation on r²SCAN's bands, its inverse range is 1.42 Å⁻¹.", "The search can still miss a lower structure. In 91 settled defects of a random sample, twelve further random starting structures at each charge that they held lowered the least energy at some Fermi level by over 0.1 eV in 11, in r²SCAN's first supercell. The median of those falls was 0.4 eV (17% of the gap), and the largest 1.9 eV. Counting unstable charges too, 27 of 424 states fell by over 0.1 eV. This record's values include no such further random structures.", "To scale any error here, 0.1 eV is 5.1% of this crystal's gap in HSE06. The tests and other runs of ours that the methods' notes cite mostly used earlier builds of the programs."], "on r²SCAN": ["Aligned by the mean electrostatic potential, HSE06's valence-band top lies 0.38 eV below r²SCAN's, and its conduction-band bottom 0.14 eV above r²SCAN's, whose gap is 1.44 eV with the supercell's settings. Unless it is said below, a deep level stays put while those edges move, so its depth changes by that edge's shift.", "With r²SCAN, VASP also relaxed the states that are stable or nearly so in a larger supercell, of 128 atoms whose images lie 12.8 Å apart, and corrected them likewise. That changed their energies by −0.15 eV at +2, −0.12 eV at +1, −0.23 eV at 0 and −0.25 eV at −1. In that cell they and the perfect crystal were last relaxed with four k-points in place of one, which by itself changed their energies by up to 0.17 eV. The results include those changes, while the structures and the relaxation that follows a capture are the first cell's. Any other charge takes the change of the nearest one that was repeated. Counting from the valence-band top, the first cell alone gave (+2/+1) at 0.16 eV; (+1/0) at 1.33 eV; (0/−1) at 1.60 eV. A still larger cell might move (+1/0) and the formation energy by up to as much again, either way.", "At a charge of +2, with one unpaired electron and 43% of the atoms' spin on one Ta, it has 4 B at 2.07 to 2.17 Å and 6 P at 2.41 to 2.49 Å. At a charge of +1, it has 4 B at 2.09 to 2.21 Å and 6 P at 2.40 to 2.50 Å. At a charge of 0, with one unpaired electron and 32% of the atoms' spin on one Ta, it has 4 B at 2.08 to 2.22 Å and 6 P at 2.41 to 2.47 Å. At a charge of −1, it has 4 B at 2.10 to 2.18 Å and 6 P at 2.40 to 2.49 Å.", "From its element at 0 K, whatever else that would form, it costs 1.48 eV less.", "At a charge of 0 the defect can capture a hole from the valence-band top, which frees 1.22 eV. The atoms then move, by 0.6 amu^½ Å in mass-weighted distance, and give 0.08 eV to phonons, so the emission peaks at 1.14 eV. They relax too little within the cell for the phonons' energy to be told from noise, but by a classical estimate the band is 0.15 eV wide at half its height at 300 K. As it came, that energy is 49 meV, for a Huang–Rhys factor of 1.7, which is only for information. The two states' parabolas cross 3.9 eV up, which is the classical barrier to capture without light. Any error in HSE06's gap passes into these energies. This isn't the light of a transition within Ta's own d or f shells, which wasn't calculated. With so little relaxation the barrier can't be told from noise either. In our tests of an earlier version of this method in GaN, emission peaks were 0.15 to 0.9 eV too low, or 4 to 26% of its gap.", "Where Ta has a partly filled d or f shell, its levels are less sure, since r²SCAN misplaces such a shell. That near the valence-band top, and at so high a charge, (+2/+1) may not lie in the gap at all, given the error of the correction for the cell's size.", "These numbers aren't settled, and are only for information. With the Fermi level at the valence-band top, the formation energy came out at 10.95 eV at a charge of +5 and 8.60 eV at +4.", "With the Fermi level at the valence-band top, the formation energy is 13.17 eV at a charge of −2 and 16.73 eV at −3. By these runs those charges are never stable, and in a larger cell the defect may not keep them.", "At a charge of +3, where it isn't stable, the last carriers may be the band's own, which only so small a cell holds near the defect. The size correction reaches 2.8 eV in the first supercell, so the energy at a charge of +3 is less sure. The level (+2/+1) lies inside r²SCAN's own valence band, and would leave the gap if it moved with that edge to HSE06's.", "The chemical potentials rest on energies at 0 K in r²SCAN, by our DFT code, of the elements, the host and any competing phases, each relaxed within its symmetry and searched for lower magnetic states in small cells. Those phases were picked from lists of known and predicted crystals by earlier calculations and learned potentials' estimates, so one may have been missed. Unmeasured cells that seem to be only the host with a little of the guest weren't counted.", "The potentials depend on a compound of which our lists have no measured structure. If it isn't really so stable, the defect would usually cost less."], "on HSE06": ["Our DFT code then relaxed the perfect cell and twelve of the defect's structures in HSE06, on the same lattice. The perfect cell's atoms hardly moved. The valence-band top is the perfect cell's highest level, moved by HSE06's step from its k-point to the true top, and the gap of 2.0 eV is HSE06's by our DFT code.", "At each structure's end our DFT code searched for a lower electronic state, with the net spin free. The atoms were held in that search, so it can miss a state that is lower only once they have moved. For the states that count it found none more than 0.03 eV lower.", "With r²SCAN, VASP also relaxed the states that are stable or nearly so in a larger supercell, of 128 atoms whose images lie 12.8 Å apart, and corrected them likewise. That changed their energies by −0.15 eV at +2, −0.12 eV at +1, −0.23 eV at 0 and −0.25 eV at −1. In that cell they and the perfect crystal were last relaxed with four k-points in place of one, which by itself changed their energies by up to 0.17 eV. HSE06 wasn't run in that cell, and its energies at those charges are given the same changes. A still larger cell might move a level by up to as much again, either way. Any other charge takes the change of the nearest one that was repeated.", "As the Fermi level rises through the gap, the defect's charge goes from +2 to +1, then 0, then −1. (+2/+1) lies 0.13 eV above the valence-band top and 1.83 eV below the conduction-band bottom. (+1/0) lies 1.17 eV above the valence-band top and 0.80 eV below the conduction-band bottom. (0/−1) lies 1.55 eV above the valence-band top and 0.41 eV below the conduction-band bottom.", "Counting from the valence-band top, the study from r²SCAN's energies, in the same gap, has (+2/+1) at 0.19 eV; (+1/0) at 1.22 eV; (0/−1) at 1.58 eV.", "At a charge of +2, with one unpaired electron, it has 4 B at 2.06 to 2.17 Å and 6 P at 2.39 to 2.50 Å. At a charge of +1, it has 4 B at 2.08 to 2.21 Å and 6 P at 2.38 to 2.51 Å. At a charge of 0, with one unpaired electron and 31% of the atoms' spin on one Ta and one P, it has 4 B at 2.07 to 2.23 Å and 6 P at 2.41 to 2.47 Å. At a charge of −1, it has 4 B at 2.10 to 2.20 Å and 6 P at 2.41 to 2.48 Å.", "The defect's own relaxation in HSE06 gained 0.00 eV at +5, 0.00 eV at +4, 0.00 eV at +3, 0.00 eV at +2, 0.01 eV at +1, 0.01 eV at 0, 0.01 eV at −1, 0.01 eV at −2 and 0.01 eV at −3.", "At a charge of 0 the defect can capture a hole from the valence-band top, which frees 1.17 eV. The atoms then move, by 0.7 amu^½ Å in mass-weighted distance, and give 0.08 eV to phonons, so the emission peaks at 1.08 eV. They relax too little within the cell for the phonons' energy to be told from noise, but by a classical estimate the band is 0.16 eV wide at half its height at 300 K. As it came, that energy is 61 meV, for a Huang–Rhys factor of 1.4, which is only for information. The two states' parabolas cross 3.5 eV up, which is the classical barrier to capture without light. Any error in HSE06's gap passes into these energies. This isn't the light of a transition within Ta's own d or f shells, which wasn't calculated. With so little relaxation the barrier can't be told from noise either. This hybrid's light, as it's calculated here, wasn't checked against measurement.", "Where Ta has a partly filled d or f shell, its levels are less sure, since its starting structures and spins come from semilocal functionals, and a hybrid too can misplace such a shell. That near the valence-band top, and at so high a charge, (+2/+1) may not lie in the gap at all, given the error of the correction for the cell's size."], "on DD-RSH-CAM": ["Our DFT code then relaxed the perfect cell and twelve of the defect's structures in DD-RSH-CAM, on the same lattice. The perfect cell's atoms hardly moved. The valence-band top is the perfect cell's highest level, moved by DD-RSH-CAM's step from its k-point to the true top, and the gap of 2.0 eV is DD-RSH-CAM's by our DFT code. DD-RSH-CAM's share of exact exchange falls from 100% at short range to 11% at long range, which is the inverse of the crystal's electronic permittivity, and is half way between at 0.3 Å.", "At each structure's end our DFT code searched for a lower electronic state, with the net spin free. The atoms were held in that search, so it can miss a state that is lower only once they have moved. For the states that count it found none more than 0.03 eV lower.", "With r²SCAN, VASP also relaxed the states that are stable or nearly so in a larger supercell, of 128 atoms whose images lie 12.8 Å apart, and corrected them likewise. That changed their energies by −0.15 eV at +2, −0.12 eV at +1, −0.23 eV at 0 and −0.25 eV at −1. In that cell they and the perfect crystal were last relaxed with four k-points in place of one, which by itself changed their energies by up to 0.17 eV. DD-RSH-CAM wasn't run in that cell, and its energies at those charges are given the same changes. A still larger cell might move a level by up to as much again, either way. Any other charge takes the change of the nearest one that was repeated.", "As the Fermi level rises through the gap, the defect's charge goes from +2 to +1, then 0, then −1. (+2/+1) lies 0.15 eV above the valence-band top and 1.81 eV below the conduction-band bottom. (+1/0) lies 1.14 eV above the valence-band top and 0.81 eV below the conduction-band bottom. (0/−1) lies 1.54 eV above the valence-band top and 0.41 eV below the conduction-band bottom.", "Counting from the valence-band top, the study from r²SCAN's energies, in HSE06's gap of 2.0 eV, has (+2/+1) at 0.19 eV; (+1/0) at 1.22 eV; (0/−1) at 1.58 eV. That puts (+2/+1) 1.77 eV, (+1/0) 0.74 eV and (0/−1) 0.38 eV below HSE06's conduction-band bottom.", "At a charge of +2, with one unpaired electron, it has 4 B at 2.07 to 2.17 Å and 6 P at 2.41 to 2.49 Å. At a charge of +1, it has 4 B at 2.08 to 2.21 Å and 6 P at 2.39 to 2.50 Å. At a charge of 0, with one unpaired electron and 31% of the atoms' spin on one Ta and one P, it has 4 B at 2.07 to 2.22 Å and 6 P at 2.41 to 2.47 Å. At a charge of −1, it has 4 B at 2.10 to 2.20 Å and 6 P at 2.41 to 2.47 Å.", "The defect's own relaxation in DD-RSH-CAM gained 0.00 eV at +5, 0.00 eV at +4, 0.00 eV at +3, 0.00 eV at +2, 0.00 eV at +1, 0.01 eV at 0, 0.01 eV at −1, 0.01 eV at −2 and 0.01 eV at −3.", "At a charge of 0 the defect can capture a hole from the valence-band top, which frees 1.14 eV. The atoms then move, by 0.7 amu^½ Å in mass-weighted distance, and give 0.08 eV to phonons, so the emission peaks at 1.06 eV. They relax too little within the cell for the phonons' energy to be told from noise, but by a classical estimate the band is 0.15 eV wide at half its height at 300 K. As it came, that energy is 61 meV, for a Huang–Rhys factor of 1.2, which is only for information. The two states' parabolas cross 3.7 eV up, which is the classical barrier to capture without light. Any error in DD-RSH-CAM's gap passes into these energies. This isn't the light of a transition within Ta's own d or f shells, which wasn't calculated. With so little relaxation the barrier can't be told from noise either. This hybrid's light, as it's calculated here, wasn't checked against measurement.", "Where Ta has a partly filled d or f shell, its levels are less sure, since its starting structures and spins come from semilocal functionals, and a hybrid too can misplace such a shell. That near the valence-band top, and at so high a charge, (+2/+1) may not lie in the gap at all, given the error of the correction for the cell's size."]}, "run_times": ["HSE06 single point, with a search for lower states, in our DFT code, 2 runs (54 to 55 atoms): 39 to 234 s each on 8 vCPUs (AMD EPYC, Intel Xeon).", "HSE06 relaxation, with a search for lower states, in our DFT code, 13 runs (54 to 55 atoms): 28 to 990 s each on 8 vCPUs (AMD EPYC, Intel Xeon).", "HSE06 band edges of the host in our DFT code (2 atoms): 4 s on 16 vCPUs (AMD EPYC).", "DD-RSH-CAM single point, with a search for lower states, in our DFT code, 2 runs (54 to 55 atoms): 41 to 119 s each on 8 vCPUs (AMD EPYC, Intel Xeon).", "DD-RSH-CAM relaxation, with a search for lower states, in our DFT code, 13 runs (54 to 55 atoms): 19 to 1,246 s each on 8 vCPUs (AMD EPYC, Intel Xeon).", "DD-RSH-CAM band edges of the host in our DFT code (2 atoms): 5 s on 16 vCPUs (AMD EPYC).", "HSE06 single point of a reference in our DFT code (1 atoms): 13 s on 8 vCPUs (AMD EPYC).", "r²SCAN single point, with a search for lower states, in our DFT code, 5 runs (54 to 55 atoms): 22 to 107 s each on 8 vCPUs (AMD EPYC, Intel Xeon).", "r²SCAN single point of a reference in our DFT code (1 atoms): 4 s on 8 vCPUs (AMD EPYC).", "G₀W₀ of the host in our DFT code (2 atoms): 6 s on 16 vCPUs (AMD EPYC).", "G₀W₀ of a doped supercell in our DFT code, 2 runs (55 atoms): 15 to 24 s each on 16 vCPUs (AMD EPYC)."]}